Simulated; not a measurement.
{"formula": "MnFeAl12", "space_group": "Amm2", "property": "a calculation that gave no result", "of": {"calculation": "a core-hole calculation", "settings": {"element": "Fe", "functional": "hse06"}}, "method": {"name": "a core-hole calculation in HSE06, for the crystal as relaxed in r²SCAN", "program": "dft"}, "notes": ["The remaining notes are on the crystal's structure and ground state.", "r²SCAN puts the magnetic metals Cr, Fe and Co too low in energy beside many of their compounds, so one that has been made can seem unstable, most of all where that element is among its competing phases.", "r²SCAN can give a metal moments that are too large, or that the real one lacks, and can choose the wrong order."], "structure": {"cell": {"a": 8.72, "b": 7.449, "c": 6.405}, "sites": [["Mn", "2a", 0, 0, 0], ["Fe", "2b", 0.5, 0, 0.0773], ["Al", "4c", 0.1507, 0, 0.6819], ["Al", "4c", 0.3488, 0, 0.3909], ["Al", "4d", 0, 0.1827, 0.3279], ["Al", "4e", 0.5, 0.1828, 0.7484], ["Al", "8f", 0.2513, 0.1752, 0.0359]], "relaxed_in": "r²SCAN", "starting_structure": "a calculated one from the Materials Project"}, "ground_state": {"method": "r²SCAN", "program": "dft", "energy_above_hull_meV_per_atom": 8, "magnetic_order": "antiferromagnetic"}, "notes_on_the_results": {"notes": ["The DFT code gave no binding energy, since with the hole the supercell's moments or occupations changed by more than it allows for a hole."]}, "run_times": {"this_calculation": ["HSE06 single point (28 atoms, 64 k-points, spin-polarised): 1.9 min on 16 vCPUs (AMD EPYC).", "HSE06 ΔSCF core-level binding energy from a ground state and a core-hole run, with its final state rejected (56 atoms, 32 k-points, spin-polarised): 3.9 h on 32 vCPUs (Intel Xeon).", "Together these used 125 vCPU-hours."]}}